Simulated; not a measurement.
{"formula": "Ti9Ga2Al", "space_group": "P4/mmm", "property": "plasma frequency and Fermi velocity", "method": {"name": "r²SCAN", "program": "The DFT code and BoltzTraP2 26.3.1", "known_error": "In our tests on 28 metals, its plasma frequencies missed the measured ones by 13% in the median and were mostly too high, most of all in the magnets Fe and FeSn, at 1.7 and 2.6 times the measured."}, "notes": ["BoltzTraP2 interpolated the bands from 13251 irreducible k-points. The sums over the Fermi surface are at 300 K, without spin–orbit coupling. The plasma frequency is Drude's, unscreened. All electrons are taken to have one mean free path λ, which isn't calculated. Correlations that make electrons heavier are left out.", "These are the figures of the magnetic order that is given, and can change much with that order."], "caution": "The crystal's structure or ground state is in some doubt; see the notes after the results.", "structure": {"cell": {"a": 4.036, "c": 12.014}, "sites": [["Ti", "1a", 0, 0, 0], ["Ti", "2e", 0, 0.5, 0.5], ["Ti", "2g", 0, 0, 0.3352], ["Ti", "4i", 0, 0.5, 0.1681], ["Ga", "2h", 0.5, 0.5, 0.3341], ["Al", "1c", 0.5, 0.5, 0]], "relaxed_in": "r²SCAN", "starting_structure": "a calculated one from the Alexandria database"}, "values": {"plasma_frequency_eV": 2.73, "rms_fermi_velocity_1e5_m_per_s": 2.3, "resistivity_times_mean_free_path_1e-16_ohm_m2": 16.1, "lowest_plasma_frequency_eV": 2.68, "highest_plasma_frequency_eV": 2.83, "resistivity_times_mean_free_path_along_best_axis_1e-16_ohm_m2": 15.5, "resistivity_times_mean_free_path_along_worst_axis_1e-16_ohm_m2": 16.5}, "ground_state": {"method": "r²SCAN", "program": "dft", "energy_above_hull_meV_per_atom": 17, "magnetic_order": "antiferromagnetic"}, "notes_on_the_results": {"notes": ["The plasma frequency is 2.68 eV in the ab plane and 2.83 along c, with a root mean square of 2.73. On their own k-mesh, these sums have 0.88 states per eV and atom at the Fermi level.", "The resistivity times λ is 16.5 × 10⁻¹⁶ Ω m² in the ab plane and 15.5 along c, with a harmonic mean of 16.1.", "The remaining notes are on the crystal's structure and ground state.", "DFT often gives a metal weak moments that the real one lacks, so this one's may not be real."]}, "run_times": {"this_property": ["r²SCAN single point with band energies, 67 runs (24 atoms, 242 k-points, spin-polarised): from 39 s (bands at 36 k-points) to 7.3 min (bands at 320 k-points) on 16 vCPUs (AMD EPYC), summing to 2.8 h.", "BoltzTraP2, band interpolation and Boltzmann transport, 6 runs (24 atoms): from 5 s (40 bands, 36 irreducible k-points) to 84 s (42 bands, 2,533 irreducible k-points) on 4 vCPUs (AMD EPYC), summing to 2.2 min.", "BoltzTraP2, band interpolation and Boltzmann transport, 2 runs (24 atoms, 42 bands): 5.3 min (6,534 irreducible k-points) and 19 min (13,251 irreducible k-points) on 32 vCPUs (AMD EPYC).", "Together these used 57 vCPU-hours."]}}